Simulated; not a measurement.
{"formula": "CsTmZnSe3", "space_group": "Cmcm", "property": "point defect", "of": {"defect": "Tm on Zn's site"}, "method": {"name": "HSE06 supercell at one k-point, with the atoms held where r²SCAN+rVV10 left them after a search in PBEsol, and corrected for its size, with the 4f electrons of Tm held in the core, as many as Tm³⁺ has", "program": "VASP 6.6.1, with our DFT code for the band gap and the permittivities, and pydefect 0.10.1 for the correction", "known_error": "This sort of defect wasn't checked systematically, but donors' levels deeper than 0.1 eV were 0.3 eV from measured ones on average, and anion vacancies' 0.5 eV; any level at which the 4f shell of Tm gains or loses an electron is missing, and so is any charge that needs one."}, "notes": ["Charges from +1 to −1 were calculated, in a supercell of 48 atoms whose images lie 10.0 Å apart. There, at one mean-value k-point, away from Γ, VASP relaxed ten defect structures with PBEsol, and then, with r²SCAN+rVV10, the best at each charge that the defect held. A relaxation stops, often at its first step in the second functional, once it is predicted to gain under 4 meV more in the first or 8 meV in the second, and that gain is counted. One that runs out of steps may have up to 50 meV left. The size correction (after Kumagai and Oba) uses a static permittivity of 6.7 to 12.2 by axis.", "Only the nearest neighbours are listed, so longer bonds may be left out.", "The remaining notes are on the crystal's structure and ground state.", "Tm is calculated as trivalent, with its 4f electrons held in the core, so their moment and levels are left out. Its PAW file is pslibrary's, regenerated with an added f projector that was set by agreement with VASP.", "Tm's empty 4f level may really lie below the conduction band, and narrow the gap.", "The gap in r²SCAN+rVV10 is usually too narrow, unless a real 4f level lies inside it."], "caution": "Some of these results are doubtful; see the notes after them.", "values": {"host_band_gap_eV": 3.07, "stable_charges": [1, 0], "further_charges_may_be_stable": true, "transition_levels": [{"charges": "+1/0", "above_valence_band_eV": 2.62, "below_conduction_band_eV": 0.45}]}, "structure": {"cell": {"a": 4.08, "b": 15.806, "c": 10.761}, "sites": [["Cs", "4c", 0, 0.2583, 0.25], ["Tm", "4a", 0, 0, 0], ["Zn", "4c", 0, 0.5407, 0.25], ["Se", "4c", 0, 0.946, 0.25], ["Se", "8f", 0, 0.3822, 0.5556]], "relaxed_in": "r²SCAN+rVV10", "starting_structure": "a measured one from the Crystallography Open Database"}, "ground_state": {"method": "r²SCAN+rVV10", "program": "our DFT code", "energy_above_hull_meV_per_atom": 0, "magnetic_order_without_4f_moments": "none"}, "notes_on_the_results": {"notes": ["VASP then ran HSE06 on four of the defect's structures and on the perfect cell, with the atoms held. Those are the states that were stable in r²SCAN or might become so, and the hybrid hasn't tested any other charge. The valence-band top is the perfect cell's highest level, moved by r²SCAN's step from its k-point to the true top, and the gap of 3.1 eV is HSE06's by our DFT code. The 4f electrons of Tm are held in the core, so any band edge, level or trapping that they would bring is left out.", "As the Fermi level rises through the gap, the defect's charge goes from +1 to 0. (+1/0) lies 2.62 eV above the valence-band top and 0.45 eV below the conduction-band bottom. No negative state was found to be stable in the gap (but no starting structure put a second electron into the first one's distortion).", "Counting from the valence-band top, the study from r²SCAN+rVV10's energies, in the same gap, has (+1/0) at 2.38 eV. That study's energy at a charge of 0 isn't plain r²SCAN's, whose self-interaction tends to spread a carrier. The trapped electron's energy is taken from its orbital, as calculated in the same structure without that carrier. Not all of that study's levels are settled.", "At a charge of +1, it has 4 Se at 2.61 to 2.64 Å, where Zn had 4 Se at 2.42 to 2.53 Å. At a charge of 0, with one unpaired electron and 44% of the atoms' spin on one Tm, it has 4 Se at 2.66 to 2.69 Å, where Zn had 4 Se at 2.42 to 2.53 Å.", "With self-interaction taken out, the study in r²SCAN traps an electron 0.68 eV from the conduction-band bottom, at a charge of 0. Methods can differ by half an eV or more on such a carrier, even on one structure.", "HSE06 often makes so wide a gap too narrow, by a few tenths of an eV or, in the widest, by over 2 eV, so levels may lie further from one edge or both than is given, and one just inside the true gap may be missed."]}, "run_times": {"this_property": ["Our DFT code, r²SCAN single point, 2 runs (12 atoms): 14 s (48 k-points) and 20 s (120 k-points) on 4 vCPUs (Intel Xeon).", "Our DFT code, r²SCAN single point with band energies (12 atoms, 48 k-points, bands at 52 k-points): 13 s on 16 vCPUs (Intel Xeon).", "Our DFT code, r²SCAN single point with band energies, 2 runs (12 atoms): 13 s (48 k-points, bands at 8 k-points) and 27 s (81 k-points, bands at 4 k-points) on 4 vCPUs (Intel Xeon).", "Our DFT code, HSE06 single point with band energies (12 atoms, 48 k-points, bands at 1 k-point): 2.8 min on 16 vCPUs (Intel Xeon).", "Our DFT code, r²SCAN DFPT Γ-point phonons, permittivity and Born charges with their ground state (12 atoms, 81 k-points, 768-point k-mesh for the field's response in a reduced basis): 26 min on 16 vCPUs (Intel Xeon).", "pydefect, finite-size charge corrections, 17 runs: 2 to 4 s each on 4 vCPUs, summing to 50 s.", "Its runs, timed or not, include those on the perfect crystal, and the semilocal search for the defect's structures."]}}